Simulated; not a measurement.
{"molecule": "H2NCH2CH2NH2", "what": "How ethylenediamine ionises, takes up an electron and breaks into ions, in the gas", "formula": "C2H8N2", "smiles": "NCCN", "about": "Each species is calculated as one molecule in vacuum, in its lowest form found. Molecules are chosen to fill series, and some have never been made.", "series": ["The ions of the primary amines RNH2, in the gas", "Ions by the loss of CH2NH2 from the primary amines RNH2, in the gas", "Ions by the loss of NH2 from the primary amines RNH2, in the gas", "Ions by the loss of H from the primary amines RNH2, in the gas"], "method": {"program": "PySCF 2.15.1, with density fitting. Our own code converges most of its orbitals, by direct minimisation, moves the atoms, and does some of its sums in a faster order.", "structures": "Relaxed in ωB97X-D3(BJ) and def2-TZVP (def2-SVP on C and H past 12 atoms), with core potentials beyond Kr, and with diffuse s and p functions for an anion. Differences of its forces gave the harmonic vibrations. Hirshfeld's charges and spins rest on spherical, spin-restricted Hartree–Fock atoms in their ground configurations, with fractional fillings.", "search": "A neutral's shapes, conformers and spins were searched with the learned potential OrbMol-v2, and then with DFT. Each ion was relaxed in its likely spins, first in def2-SVP, from the neutral's structure, from forms that the potential proposed and, with up to 8 atoms, from stretched and bent ones. It's the lowest form that any start reached, even if its bonds changed. Other isomers weren't searched for, and may lie lower.", "energies": "Differences of single points on those structures, with all electrons and scalar relativity (X2C), in x2c-TZVPPall with diffuse s, p and d functions (on H, x2c-TZVPall with a diffuse s). Each electronic state is the lowest found in ωB97X-D3(BJ), and the other methods start from it. Open shells are unrestricted, and so is a singlet where that was found to lower it. The main method is ωB97M-V, whose VV10 term is added after convergence, and B2GP-PLYP is a double hybrid. Each species has the spin that is lowest in ωB97M-V, unless all three other functionals put another lower. PBE0, and r²SCAN more so, tend to spread a hole or an extra electron too widely, which makes such ions too stable. An anion counts only if it holds its electron, in ωB97M-V and at its own structure, since the energy of one that doesn't depends on the basis.", "CCSD(T)": "On BHandHLYP's determinant of the same state, in x2c-QZVPPall with diffuse s to f functions (on H, x2c-TZVPPall with diffuse s and p). The empty orbitals are cut to the natural ones with fillings over about 10⁻⁴, and MP2 adds the rest. The valence is correlated, with the outer core of groups 1 to 12 and the filled d shell of groups 13 and 14. It isn't extrapolated to a complete basis.", "shared_terms": "Every method's value includes the same spin–orbit shift, from two-component X2C with Boettger's screening, in a split-valence basis, with 30% exact and 70% non-collinear Slater exchange, whose spin part is scaled where a transition metal's spin would otherwise change. In tests that scaling itself lowered a state by up to 0.14 eV (2% of an ionisation energy), and which states had it isn't recorded. The shift can also miss much of a degenerate level's lowering, which matters most in small radicals of heavy metals. Adiabatic values and thresholds are for 0 K, with the same unscaled zero-point energies. Vertical ones have none. An affinity is positive where the anion lies below the neutral.", "neutrals_whose_search_was_refined_in_PBE0-D3(BJ)_in_dft": ["NH2"]}, "checks_against_measurements": ["On 58 measured vertical ionisation energies of main-group molecules (all closed-shell, and mostly halides, hydrides and organics), ωB97M-V is off by a mean of 0.14 eV (1.3%), which passes the limit of 3% that was set beforehand, as do its trends. Its mean signed error is -0.7%, and its largest is 0.64 eV. Its differences between related molecules are 8% off, and 123 of the 123 that are clearly not zero have the right sign. The other methods' mean errors are PBE0-D3(BJ) 2.6% on 58, r²SCAN-D4 3.9% on 58, B2GP-PLYP-D3(BJ) 1.5% on 58, CCSD(T) 0.8% on 57.", "On 34 measured adiabatic ionisation energies of main-group molecules (mostly small hydrides, halides and alkyls, and none of Ga, In, Sn or Zn), ωB97M-V is off by a mean of 0.16 eV (1.6%), which passes the limit of 3% that was set beforehand, as do its trends. Its mean signed error is -1.5%, and its largest is 0.49 eV. Its differences between related molecules are 6% off, and 62 of the 63 that are clearly not zero have the right sign. The other methods' mean errors are PBE0-D3(BJ) 2.0% on 52, r²SCAN-D4 2.6% on 52, B2GP-PLYP-D3(BJ) 1.4% on 52, CCSD(T) 0.7% on 52. Cases that ωB97M-V was probably fitted to don't count for it.", "On 16 measured thresholds of dissociative ionisation (of halomethanes, three hydrides and three carbonyls), ωB97M-V is off by a mean of 0.25 eV (2.1%), which passes the limit of 3% that was set beforehand, as do its trends. Its mean signed error is -2.1%, and its largest is 0.86 eV. Its differences between related molecules are 8% off, and 20 of the 21 that are clearly not zero have the right sign. The other methods' mean errors are PBE0-D3(BJ) 0.8% on 16, r²SCAN-D4 2.1% on 16, B2GP-PLYP-D3(BJ) 4.0% on 16, CCSD(T) 1.0% on 14.", "Vertical affinities and the other thresholds have no check of their own."], "check_of_the_search": "120 of these molecules, of up to 25 atoms, were drawn at random and calculated again from other starts, with twice the search. Of 63 main-group ones, 59 kept their ionisation energies and adiabatic affinity within 0.05 eV (about 0.5% of an ionisation energy), and in 1 a value changed by over 0.2 eV or only one search found the ion. Of 57 with a transition metal, 54 kept their ionisation energies and adiabatic affinity within 0.05 eV (about 0.5% of an ionisation energy), and in none a value changed by over 0.2 eV or only one search found the ion.", "check_in_a_second_code": "Psi4 1.11 repeated ωB97M-V's single points for 56 small molecules drawn at random, from its own first guess and with no search for the electronic state. Of 99 adiabatic ionisation energies and affinities, 88 agree within 0.02 eV (about 0.2% of an ionisation energy, or 1% of an affinity), and 9 differ by over 0.1 eV. In 8 of those Psi4's total energies are the higher, as they would be if it stopped in a higher state. The median difference is 0.3 meV. ", "ionisation": {"vertical_ionisation_energy": {"eV": {"ωB97M-V": 9.14, "PBE0-D3(BJ)": 8.79, "r²SCAN-D4": 8.54, "B2GP-PLYP-D3(BJ)": 9.22, "CCSD(T)": 9.29}, "agreement": "They agree on its sign, and span 0.75 eV (8% of ωB97M-V's).", "of_which_eV": {"spin–orbit": 0.0}}, "adiabatic_ionisation_energy": {"eV": {"ωB97M-V": 8.02, "PBE0-D3(BJ)": 7.81, "r²SCAN-D4": 7.65, "B2GP-PLYP-D3(BJ)": 7.98, "CCSD(T)": 8.22}, "agreement": "They agree on its sign, and span 0.57 eV (7% of ωB97M-V's).", "of_which_eV": {"zero-point": -0.05, "spin–orbit": 0.0}}, "the_ion's_relaxation_from_the_neutral's_structure_in_ωB97M-V_eV": -1.06, "the_orbital_that_is_emptied_in_ωB97M-V": {"percent_on": {"N 2p": 77, "H 1s": 11, "N 2s": 5, "C 2p": 5}, "rms_radius_Å": 1.7, "without_that_electron_it_is_a": "doublet"}}, "attachment": {"notes": ["At the neutral's structure, H2NCH2CH2NH2⁻ isn't bound in these calculations, so no vertical affinity is given.", "No form of H2NCH2CH2NH2⁻ was found that holds its electron and lies less than 1 eV above H2NCH2CH2NH2, in ωB97X-D3(BJ) and without zero-point energy."]}, "breaking": {"a_threshold_is": "The least energy that an electron has to bring, for two parts at rest in their lowest forms. An ion can appear later than that, since no barrier or rate of breaking is calculated, and attachment happens only at the molecule's resonances, which aren't calculated either. A negative threshold means that the step gives out energy. To break a bond into neutrals or an ion pair, an electron usually has to excite the molecule first, which can take several eV more than the energy given. Only the breaks that are listed were calculated, and another, such as one within a ligand or the loss of H2 or HX, may need less.", "breaks": [{"parts": [{"species": "CH2NH2", "name": "aminomethyl radical", "spins": {"CH2NH2": "doublet", "CH2NH2⁺": "singlet", "CH2NH2⁻": "singlet"}, "in_ωB97M-V_eV": {"adiabatic ionisation energy": 6.24, "adiabatic electron affinity": -0.55}}], "thresholds": [{"bond dissociation energy at 0 K": "H2NCH2CH2NH2 → CH2NH2 + CH2NH2", "eV": {"ωB97M-V": 3.15, "PBE0-D3(BJ)": 3.02, "r²SCAN-D4": 2.81, "B2GP-PLYP-D3(BJ)": 3.07, "CCSD(T)": 3.23}, "agreement": "They agree on its sign, and span 0.42 eV (13% of ωB97M-V's).", "of_which_eV": {"zero-point": -0.3, "spin–orbit": 0.0}}, {"dissociative ionisation": "e⁻ + H2NCH2CH2NH2 → CH2NH2⁺ + CH2NH2 + 2 e⁻", "eV": {"ωB97M-V": 9.39, "PBE0-D3(BJ)": 9.41, "r²SCAN-D4": 9.27, "B2GP-PLYP-D3(BJ)": 9.32, "CCSD(T)": 9.45}, "agreement": "They agree on its sign, and span 0.18 eV (2% of ωB97M-V's).", "of_which_eV": {"zero-point": -0.19, "spin–orbit": 0.0}, "dissociation_energy_of_H2NCH2CH2NH2⁺_into_these_in_ωB97M-V_eV": 1.36}, {"dissociative attachment": "e⁻ + H2NCH2CH2NH2 → CH2NH2⁻ + CH2NH2", "eV": {"ωB97M-V": 3.7, "PBE0-D3(BJ)": 3.73, "r²SCAN-D4": 3.55, "B2GP-PLYP-D3(BJ)": 3.71, "CCSD(T)": 3.73}, "agreement": "They agree on its sign, and span 0.18 eV (5% of ωB97M-V's).", "of_which_eV": {"zero-point": -0.36, "spin–orbit": 0.0}}, {"ion pair": "e⁻ + H2NCH2CH2NH2 → CH2NH2⁺ + CH2NH2⁻ + e⁻", "eV": {"ωB97M-V": 9.93, "PBE0-D3(BJ)": 10.12, "r²SCAN-D4": 10.01, "B2GP-PLYP-D3(BJ)": 9.95, "CCSD(T)": 9.95}, "agreement": "They agree on its sign, and span 0.19 eV (2% of ωB97M-V's).", "of_which_eV": {"zero-point": -0.25, "spin–orbit": 0.0}}]}, {"parts": [{"species": "NH2CH2CH2", "spins": {"NH2CH2CH2": "doublet", "NH2CH2CH2⁺": "singlet", "NH2CH2CH2⁻": "singlet"}, "in_ωB97M-V_eV": {"adiabatic ionisation energy, to NH2CH2CH2⁺ (rearranged)": 5.17, "adiabatic electron affinity": 0.25}, "notes": ["NH2CH2CH2⁺ has 1 stretched or broken C–H bond (2.09 Å) and 1 new C–H contact at a bonding distance (1.10 Å).", "In the search's def2-SVP, the lowest form with the neutral's bonds is a triplet 3.8 eV higher, which may not be a minimum."]}, {"species": "NH2", "name": "amino radical", "spins": {"NH2": "doublet", "NH2⁺": "triplet", "NH2⁻": "singlet"}, "in_ωB97M-V_eV": {"adiabatic ionisation energy": 11.11, "adiabatic electron affinity": 0.67}}], "thresholds": [{"bond dissociation energy at 0 K": "H2NCH2CH2NH2 → NH2CH2CH2 + NH2", "eV": {"ωB97M-V": 3.67, "PBE0-D3(BJ)": 3.55, "r²SCAN-D4": 3.3, "B2GP-PLYP-D3(BJ)": 3.55, "CCSD(T)": 3.64}, "agreement": "They agree on its sign, and span 0.37 eV (10% of ωB97M-V's).", "of_which_eV": {"zero-point": -0.39, "spin–orbit": 0.0}}, {"dissociative ionisation": "e⁻ + H2NCH2CH2NH2 → NH2CH2CH2⁺ (rearranged) + NH2 + 2 e⁻", "eV": {"ωB97M-V": 8.84, "PBE0-D3(BJ)": 8.83, "r²SCAN-D4": 8.65, "B2GP-PLYP-D3(BJ)": 8.76, "CCSD(T)": 8.9}, "agreement": "They agree on its sign, and span 0.25 eV (3% of ωB97M-V's).", "of_which_eV": {"zero-point": -0.27, "spin–orbit": 0.0}, "dissociation_energy_of_H2NCH2CH2NH2⁺_into_these_in_ωB97M-V_eV": 0.82}, {"dissociative ionisation": "e⁻ + H2NCH2CH2NH2 → NH2CH2CH2 + NH2⁺ + 2 e⁻", "eV": {"ωB97M-V": 14.77, "PBE0-D3(BJ)": 14.64, "r²SCAN-D4": 14.38, "B2GP-PLYP-D3(BJ)": 14.64, "CCSD(T)": 14.76}, "agreement": "They agree on its sign, and span 0.39 eV (3% of ωB97M-V's).", "of_which_eV": {"zero-point": -0.45, "spin–orbit": 0.0}, "dissociation_energy_of_H2NCH2CH2NH2⁺_into_these_in_ωB97M-V_eV": 6.75}, {"dissociative attachment": "e⁻ + H2NCH2CH2NH2 → NH2CH2CH2⁻ + NH2", "eV": {"ωB97M-V": 3.42, "PBE0-D3(BJ)": 3.43, "r²SCAN-D4": 3.22, "B2GP-PLYP-D3(BJ)": 3.37, "CCSD(T)": 3.35}, "agreement": "They agree on its sign, and span 0.21 eV (6% of ωB97M-V's).", "of_which_eV": {"zero-point": -0.43, "spin–orbit": 0.0}}, {"dissociative attachment": "e⁻ + H2NCH2CH2NH2 → NH2CH2CH2 + NH2⁻", "eV": {"ωB97M-V": 3.0, "PBE0-D3(BJ)": 3.01, "r²SCAN-D4": 2.77, "B2GP-PLYP-D3(BJ)": 2.91, "CCSD(T)": 2.91}, "agreement": "They agree on its sign, and span 0.24 eV (8% of ωB97M-V's).", "of_which_eV": {"zero-point": -0.4, "spin–orbit": 0.0}}, {"ion pair": "e⁻ + H2NCH2CH2NH2 → NH2CH2CH2⁺ (rearranged) + NH2⁻ + e⁻", "eV": {"ωB97M-V": 8.17, "PBE0-D3(BJ)": 8.29, "r²SCAN-D4": 8.12, "B2GP-PLYP-D3(BJ)": 8.12, "CCSD(T)": 8.18}, "agreement": "They agree on its sign, and span 0.17 eV (2% of ωB97M-V's).", "of_which_eV": {"zero-point": -0.28, "spin–orbit": 0.0}}]}, {"parts": [{"species": "NH2CH2CH2NH", "spins": {"NH2CH2CH2NH": "doublet", "NH2CH2CH2NH⁺": "singlet", "NH2CH2CH2NH⁻": "singlet"}, "in_ωB97M-V_eV": {"adiabatic ionisation energy, to NH2CH2CH2NH⁺ (rearranged)": 5.0, "adiabatic electron affinity": 0.79}, "notes": ["NH2CH2CH2NH⁺ has 1 stretched or broken C–H bond (1.95 Å) and 1 new N–H contact at a bonding distance (1.03 Å).", "In the search's def2-SVP, the lowest form with the neutral's bonds is a singlet 3.6 eV higher, which may not be a minimum."]}, {"species": "H", "name": "hydrogen atom", "spins": {"H": "doublet", "H⁺": "singlet", "H⁻": "singlet"}, "in_ωB97M-V_eV": {"adiabatic ionisation energy": 13.45, "adiabatic electron affinity": 0.76}}], "thresholds": [{"bond dissociation energy at 0 K": "H2NCH2CH2NH2 → NH2CH2CH2NH + H", "eV": {"ωB97M-V": 4.18, "PBE0-D3(BJ)": 4.04, "r²SCAN-D4": 3.97, "B2GP-PLYP-D3(BJ)": 4.12, "CCSD(T)": 4.21}, "agreement": "They agree on its sign, and span 0.24 eV (6% of ωB97M-V's).", "of_which_eV": {"zero-point": -0.41, "spin–orbit": 0.0}}, {"dissociative ionisation": "e⁻ + H2NCH2CH2NH2 → NH2CH2CH2NH⁺ (rearranged) + H + 2 e⁻", "eV": {"ωB97M-V": 9.18, "PBE0-D3(BJ)": 9.12, "r²SCAN-D4": 9.15, "B2GP-PLYP-D3(BJ)": 9.14, "CCSD(T)": 9.28}, "agreement": "They agree on its sign, and span 0.16 eV (2% of ωB97M-V's).", "of_which_eV": {"zero-point": -0.29, "spin–orbit": 0.0}, "dissociation_energy_of_H2NCH2CH2NH2⁺_into_these_in_ωB97M-V_eV": 1.16}, {"dissociative ionisation": "e⁻ + H2NCH2CH2NH2 → NH2CH2CH2NH + H⁺ + 2 e⁻", "eV": {"ωB97M-V": 17.64, "PBE0-D3(BJ)": 17.68, "r²SCAN-D4": 17.57, "B2GP-PLYP-D3(BJ)": 17.69, "CCSD(T)": 17.81}, "agreement": "They agree on its sign, and span 0.24 eV (1% of ωB97M-V's).", "of_which_eV": {"zero-point": -0.41, "spin–orbit": 0.0}, "dissociation_energy_of_H2NCH2CH2NH2⁺_into_these_in_ωB97M-V_eV": 9.61}, {"dissociative attachment": "e⁻ + H2NCH2CH2NH2 → NH2CH2CH2NH⁻ + H", "eV": {"ωB97M-V": 3.39, "PBE0-D3(BJ)": 3.37, "r²SCAN-D4": 3.29, "B2GP-PLYP-D3(BJ)": 3.35, "CCSD(T)": 3.35}, "agreement": "They agree on its sign, and span 0.10 eV (3% of ωB97M-V's).", "of_which_eV": {"zero-point": -0.46, "spin–orbit": 0.0}}, {"dissociative attachment": "e⁻ + H2NCH2CH2NH2 → NH2CH2CH2NH + H⁻", "eV": {"ωB97M-V": 3.42, "PBE0-D3(BJ)": 3.46, "r²SCAN-D4": 3.29, "B2GP-PLYP-D3(BJ)": 3.61, "CCSD(T)": 3.48}, "agreement": "They agree on its sign, and span 0.32 eV (9% of ωB97M-V's).", "of_which_eV": {"zero-point": -0.41, "spin–orbit": 0.0}}, {"ion pair": "e⁻ + H2NCH2CH2NH2 → NH2CH2CH2NH⁺ (rearranged) + H⁻ + e⁻", "eV": {"ωB97M-V": 8.42, "PBE0-D3(BJ)": 8.54, "r²SCAN-D4": 8.47, "B2GP-PLYP-D3(BJ)": 8.63, "CCSD(T)": 8.56}, "agreement": "They agree on its sign, and span 0.21 eV (2% of ωB97M-V's).", "of_which_eV": {"zero-point": -0.29, "spin–orbit": 0.0}}]}, {"parts": [{"species": "NH2CHCH2NH2", "spins": {"NH2CHCH2NH2": "doublet", "NH2CHCH2NH2⁺": "singlet", "NH2CHCH2NH2⁻": "singlet"}, "in_ωB97M-V_eV": {"adiabatic ionisation energy": 5.37, "adiabatic electron affinity": -0.18}}, {"species": "H", "name": "hydrogen atom", "spins": {"H": "doublet", "H⁺": "singlet", "H⁻": "singlet"}, "in_ωB97M-V_eV": {"adiabatic ionisation energy": 13.45, "adiabatic electron affinity": 0.76}}], "thresholds": [{"bond dissociation energy at 0 K": "H2NCH2CH2NH2 → NH2CHCH2NH2 + H", "eV": {"ωB97M-V": 3.81, "PBE0-D3(BJ)": 3.64, "r²SCAN-D4": 3.59, "B2GP-PLYP-D3(BJ)": 3.74, "CCSD(T)": 3.87}, "agreement": "They agree on its sign, and span 0.28 eV (7% of ωB97M-V's).", "of_which_eV": {"zero-point": -0.37, "spin–orbit": 0.0}}, {"dissociative ionisation": "e⁻ + H2NCH2CH2NH2 → NH2CHCH2NH2⁺ + H + 2 e⁻", "eV": {"ωB97M-V": 9.18, "PBE0-D3(BJ)": 9.12, "r²SCAN-D4": 9.15, "B2GP-PLYP-D3(BJ)": 9.14, "CCSD(T)": 9.28}, "agreement": "They agree on its sign, and span 0.16 eV (2% of ωB97M-V's).", "of_which_eV": {"zero-point": -0.29, "spin–orbit": 0.0}, "dissociation_energy_of_H2NCH2CH2NH2⁺_into_these_in_ωB97M-V_eV": 1.16}, {"dissociative ionisation": "e⁻ + H2NCH2CH2NH2 → NH2CHCH2NH2 + H⁺ + 2 e⁻", "eV": {"ωB97M-V": 17.26, "PBE0-D3(BJ)": 17.28, "r²SCAN-D4": 17.2, "B2GP-PLYP-D3(BJ)": 17.32, "CCSD(T)": 17.47}, "agreement": "They agree on its sign, and span 0.27 eV (2% of ωB97M-V's).", "of_which_eV": {"zero-point": -0.37, "spin–orbit": 0.0}, "dissociation_energy_of_H2NCH2CH2NH2⁺_into_these_in_ωB97M-V_eV": 9.24}, {"dissociative attachment": "e⁻ + H2NCH2CH2NH2 → NH2CHCH2NH2⁻ + H", "eV": {"ωB97M-V": 3.99, "PBE0-D3(BJ)": 3.95, "r²SCAN-D4": 3.89, "B2GP-PLYP-D3(BJ)": 3.96, "CCSD(T)": 3.95}, "agreement": "They agree on its sign, and span 0.10 eV (3% of ωB97M-V's).", "of_which_eV": {"zero-point": -0.45, "spin–orbit": 0.0}}, {"dissociative attachment": "e⁻ + H2NCH2CH2NH2 → NH2CHCH2NH2 + H⁻", "eV": {"ωB97M-V": 3.04, "PBE0-D3(BJ)": 3.06, "r²SCAN-D4": 2.92, "B2GP-PLYP-D3(BJ)": 3.23, "CCSD(T)": 3.14}, "agreement": "They agree on its sign, and span 0.31 eV (10% of ωB97M-V's).", "of_which_eV": {"zero-point": -0.37, "spin–orbit": 0.0}}, {"ion pair": "e⁻ + H2NCH2CH2NH2 → NH2CHCH2NH2⁺ + H⁻ + e⁻", "eV": {"ωB97M-V": 8.42, "PBE0-D3(BJ)": 8.54, "r²SCAN-D4": 8.47, "B2GP-PLYP-D3(BJ)": 8.63, "CCSD(T)": 8.56}, "agreement": "They agree on its sign, and span 0.21 eV (2% of ωB97M-V's).", "of_which_eV": {"zero-point": -0.29, "spin–orbit": 0.0}}]}], "notes": ["In ωB97M-V the lowest dissociative ionisation here is e⁻ + H2NCH2CH2NH2 → NH2CH2CH2⁺ (rearranged) + NH2 + 2 e⁻, at 8.84 eV. It's the lowest in the other methods too.", "Of the thresholds given, the lowest whose ion keeps its own bonds is e⁻ + H2NCH2CH2NH2 → NH2CHCH2NH2⁺ + H + 2 e⁻, at 9.18 eV.", "In ωB97M-V the lowest dissociative attachment here is e⁻ + H2NCH2CH2NH2 → NH2CH2CH2 + NH2⁻, at 3.00 eV. It's the lowest in the other methods too."]}, "structures": [{"species": "H2NCH2CH2NH2", "spin": "singlet", "starts_relaxed": {"by the learned potential": 32, "by DFT": 3}, "in_ωB97X-D3(BJ)": {"parts": [{"part": "NH2", "count": 1, "distances_Å": {"C–N": 1.459, "N–H": [1.012, 1.014]}, "Hirshfeld_charge_e": -0.04}, {"part": "CH2", "count": 1, "distances_Å": {"C–H": [1.095, 1.104]}, "Hirshfeld_charge_e": 0.02}, {"part": "CH2", "count": 1, "distances_Å": {"C–C": 1.521, "C–H": [1.093, 1.1]}, "Hirshfeld_charge_e": 0.04}, {"part": "NH2", "count": 1, "distances_Å": {"C–N": 1.466, "N–H": [1.012, 1.013]}, "Hirshfeld_charge_e": -0.01}], "zero_point_energy_eV": 3.045, "atoms_Å": "N 0.000 0.000 0.000; C -0.801 -1.207 -0.172; C -2.146 -1.028 0.516; N -1.950 -0.867 1.960; H 0.024 0.228 0.988; H 0.952 -0.148 -0.309; H -0.968 -1.377 -1.241; H -0.322 -2.117 0.229; H -2.804 -1.870 0.256; H -2.608 -0.112 0.136; H -2.792 -0.526 2.406; H -1.724 -1.758 2.387"}}, {"species": "H2NCH2CH2NH2⁺", "spin": "doublet", "⟨S²⟩_in_ωB97M-V": 0.76, "starts_relaxed": {"by the learned potential": 44, "by DFT": 3}, "in_ωB97X-D3(BJ)": {"parts": [{"part": "NH2", "count": 2, "distances_Å": {"C–N": 1.347, "N–H": [1.009, 1.009]}, "Hirshfeld_charge_e": 0.28, "Hirshfeld_spin": 0.28}, {"part": "CH2", "count": 1, "distances_Å": {"C–H": [1.086, 1.086]}, "Hirshfeld_charge_e": 0.22, "Hirshfeld_spin": 0.22}, {"part": "CH2", "count": 1, "distances_Å": {"C–C": 1.914, "C–H": [1.086, 1.086]}, "Hirshfeld_charge_e": 0.22, "Hirshfeld_spin": 0.22}], "zero_point_energy_eV": 2.992, "atoms_Å": "N 0.000 0.000 0.000; C 1.168 -0.665 -0.093; C 2.575 0.512 -0.637; N 3.743 -0.153 -0.729; H -0.606 0.115 -0.798; H -0.269 0.477 0.847; H 1.230 -1.380 -0.909; H 1.589 -0.996 0.852; H 2.154 0.841 -1.583; H 2.513 1.228 0.177; H 4.347 -0.269 0.070; H 4.014 -0.628 -1.577"}}], "run_times": ["search over shapes, conformers and spins, with the learned potential OrbMol-v2, 5 runs (6 to 12 atoms): 18 to 31 s each on 4 vCPUs (AMD EPYC).", "ωB97X-D3(BJ) relaxations of a neutral species, with its vibrations, and its single points in four functionals and with spin–orbit coupling, and its ions at that structure, its Hartree–Fock orbitals and its dipole in small fields, in PySCF, 7 runs (1 to 12 atoms): 6 to 868 s each on 4 vCPUs (AMD EPYC).", "CCSD(T) in a quadruple-zeta basis, in PySCF, 8 runs (11 to 12 atoms): 52 to 530 s each on 8 vCPUs (AMD EPYC).", "search over the ions' shapes, conformers and spins, with the learned potential OrbMol-v2, 6 runs (3 to 12 atoms): 16 to 138 s each on 4 vCPUs (AMD EPYC).", "ωB97X-D3(BJ) relaxations of a cation, with its vibrations, and its single points in four functionals and with spin–orbit coupling, in PySCF, 7 runs (1 to 12 atoms): 4 to 452 s each on 4 vCPUs (AMD EPYC).", "ωB97X-D3(BJ) relaxations of an anion, in PySCF (12 atoms): 182 s on 4 vCPUs (Intel Xeon).", "CCSD(T) in a quadruple-zeta basis, in PySCF, 12 runs (1 to 9 atoms): 4 to 159 s each on 4 vCPUs (AMD EPYC).", "ωB97X-D3(BJ) relaxations of an anion, with its vibrations, and its single points in four functionals and with spin–orbit coupling, in PySCF, 6 runs (1 to 11 atoms): 4 to 503 s each on 4 vCPUs (AMD EPYC)."]}